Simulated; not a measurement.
{"property": "core-level binding energies and their shifts (XPS)", "surface": "bare Si(100), with buckled dimers (p(2×2))", "species": "H2O (water), adsorbed whole. Its O is bonded to 1 Si of the surface.", "structure_from": "r²SCAN+rVV10 in our DFT code relaxed it, after a search with a learned potential. It's the lowest structure found in which the adsorbate stays whole, and its reactions, which may lead lower, weren't searched for. In that functional it lies at -0.94 eV from the clean slab and the free adsorbate.", "series": ["Core levels after adsorption of the hydrides of C, N, O and F on bare Si(100), with buckled dimers (p(2×2)), changing the element", "Core levels after adsorption of the hydrides of group 16 on bare Si(100), with buckled dimers (p(2×2)), changing the element", "Core levels after adsorption of water and the alcohols, ROH, on bare Si(100), with buckled dimers (p(2×2)), changing the group R", "Core levels after adsorption of oxidants on bare Si(100), with buckled dimers (p(2×2)), changing the oxidant", "Core levels after adsorption of H2O on the bare (100) faces of group IV, changing the crystal", "Core levels after adsorption of H2O on Si(100), changing how the surface is ended"], "slab": "The slab was cut from the bulk crystal, with 7 atomic layers and an H-capped back. The lowest 2 layers and their H are held. Here its cell has 56 Si, 18 H and O in all, on 1.18 nm², which makes 0.85 of the added species per nm². The p(2×2) buckling stands in for the real face's closely related c(4×2).", "definition": "A binding energy is the energy that takes one electron out of that atom's core shell, with the other electrons relaxed and the nuclei held, as in the main line of an X-ray photoelectron spectrum (XPS). It counts from the clean face's vacuum level, with the substrate's own lines held where they are on the clean face, as spectra are aligned in practice. A measured spectrum counts from the sample's Fermi level, and so lies several eV lower, so it's the distances between the lines here, the substrate's included, that compare with one. A shift is this line less the other, so that a positive one is a higher binding energy. Its initial-state part is the change in the depth of the shell's Kohn–Sham level without a hole, and its final-state part is the rest, which is negative where the hole is better screened. Satellites, multiplets and vibrations are left out.", "method": "Plane-wave PAW DFT in VASP 6.6.1, in r²SCAN, HSE06 and PBEsol, all on that one structure, with a cutoff of 450 eV, real-space projectors, Gaussian smearing of 0.05 eV, a shifted 2×2 mesh, and the Coulomb kernel cut off across the vacuum. The PAW files are Si_GW, H and O. Each energy is the difference of two self-consistent total energies, with and without the hole (ΔSCF). The hole is spherical and has no spin, and the rest of the core is frozen. The runs have no spin. The electron leaves the slab. Our own classical correction turns the thin slab, with a hole in every cell, into a thick solid with one hole. It treats the hole as a charge in a layered dielectric (after Komsa and Pasquarello, Phys. Rev. Lett. 110, 095505, 2013), whose permittivity is the slab's own answer to a field in r²SCAN. With a hole the bands' fillings are held, with few or no empty bands, so VASP's warnings of too few bands and of their order are expected. The energy is minimised until a step gains under 3 meV, or for at most 16 steps (twice, if those still gain over 30), in PBEsol from the ground state's orbitals, and then in each other functional from the last one's. That aims at the state which grows out of the ground state, though where the hole pulls an empty level down, electrons can drift into it. HSE06 took one point of that mesh, plus r²SCAN's change from there to the whole mesh. Charges are Bader's, from critic2, and count the hole's own. They're only a rough guide to a shift, since a hole makes its atom's basin swell, and the border between two atoms of one element moves easily. So a species' gain of Bader electrons overstates what the hole draws from the slab, most of all where its atom is bonded to the surface. A bond here is a distance within about 0.4 Å of the sum of two covalent radii.", "scale": "The calculation gives only differences, so each functional is made to match one measured line of each element, which no shift depends on: O 1s at 539.9 eV in H2O gas (as given by Ozaki et al., 2016); Si 2p3/2 at 107.1 eV in SiH4 gas (our estimate from the 107.3 eV that Ozaki et al., 2016 give for Si 2p, which we take for the doublet's centre).", "known_errors": "Our lab check was on bare and ended faces of Si, Ge, diamond and SiC, small organic molecules on Si and Ge, and bare III–V faces. r²SCAN missed 31 measured shifts between two lines of one element in one sample by 0.12 eV on average, or 25% of their mean size (HSE06 by 0.12 eV and PBEsol by 0.14 eV), and by 0.6 at most, and had the right sign in 24 of the 25 of 0.2 eV or more. It missed 6 distances between lines of unlike elements by 0.17 eV on average, or 0.06% (HSE06 by 0.16 eV and PBEsol by 0.24 eV), and by 0.3 at most. In a change of those from one species or surface to another it missed by 0.23 eV, or 25% of the changes' mean size. That met our own marks. On the molecules by which we chose the PAW files, r²SCAN's shifts differed on average from those of all-electron PySCF, whose whole core relaxes, by 0.03 eV for O (2%; 8 molecules; 0.05 eV in the final-state part alone) and 0.18 eV for Si (7%; 6 molecules; 0.11 eV in the final-state part alone). In tests on a few insulators and semiconductors, a line moved by 0.03 eV on average and 0.16 at most with the holes twice as far apart, at the same coverage (21 holes, in PBEsol); by 0.03 eV on average and 0.10 at most with a thicker slab (9 holes, in PBEsol); by 0.01 eV on average and 0.08 at most with a finer k-mesh (15 holes, in PBEsol); by 0.03 eV on average and 0.13 at most with a cutoff of 600 eV and exact projectors (9 holes, in r²SCAN). No shift of a surface species from a free molecule was checked against measurements, and such a one also has the error of the face's vacuum level. The lines are for this coverage, and include the field of the species in the other cells. In three PBEsol tests outside metals, a quarter of the coverage moved a line by 0.14 to 0.37 eV, or 14 to 27% of the species' change to the vacuum level. A line also depends on its structure: bonds 0.02 Å shorter moved one molecule's Hf 4f by 0.22 eV.", "substrate": {"about": "Its own lines are of a hole on one atom near the clean slab's middle, which is only 4 Å under its outermost atoms, moved by their initial-state shifts to the mean of that element's atoms there.", "binding_energy_eV": {"Si 2p3/2": {"r²SCAN": 104.24, "HSE06": 104.29, "PBEsol": 104.34}}, "standard_deviation_of_those_atoms'_levels_in_r²SCAN_eV": {"Si": 0.17}, "electronic_permittivity_in_the_slab's_middle_in_r²SCAN": 12.7, "change_of_the_vacuum_level_from_the_clean_face's_in_r²SCAN_eV": -0.61}, "lines": [{"line": "O 1s", "atom": "O1", "which_is": "O in H2O, bonded to 2 H, and to Si of the surface", "atoms_like_it_with_itself": 1, "bond_lengths_ang": {"H": [0.97, 0.98], "surface Si": [1.96]}, "height_over_the_clean_face's_outermost_heavy_atom_ang": 1.3, "binding_energy_eV": {"r²SCAN": 540.01, "HSE06": 540.0, "PBEsol": 539.79}, "shifts": [{"from": "free H2O's O bonded to 2 H", "eV": {"r²SCAN": 0.11, "HSE06": 0.1, "PBEsol": -0.11}, "initial-state_part_in_r²SCAN_eV": 3.77, "final-state_part_in_r²SCAN_eV": -3.66}], "in_r²SCAN": {"bader_charge_without_and_with_the_hole_e": [-1.4, -0.96], "species'_gain_of_bader_electrons_with_the_hole": 0.4, "correction_for_the_hole's_images_already_included_eV": 2.4}}, {"line": "Si 2p3/2", "atom": "Si2", "which_is": "surface Si bonded to 3 Si, and to O of the species", "atoms_like_it_with_itself": 1, "bond_lengths_ang": {"Si": [2.35, 2.35, 2.39], "species O": [1.96]}, "height_over_the_clean_face's_outermost_heavy_atom_ang": -0.5, "binding_energy_eV": {"r²SCAN": 105.22, "HSE06": 105.32, "PBEsol": 105.24}, "shifts": [{"from": "the substrate's own line", "eV": {"r²SCAN": 0.98, "HSE06": 1.02, "PBEsol": 0.9}, "initial-state_part_in_r²SCAN_eV": 0.85, "final-state_part_in_r²SCAN_eV": 0.13}], "in_r²SCAN": {"bader_charge_without_and_with_the_hole_e": [0.11, -0.64], "correction_for_the_hole's_images_already_included_eV": 2.24}}], "agreement_of_the_functionals": {"shifts_whose_sign_they_agree_on": 1, "shifts_whose_sign_they_disagree_on": 1, "their_mean_span": "0.18 eV, or 32% of the shifts' mean size"}, "clean_face's_top_atoms'_binding_energies_in_r²SCAN_eV": ["Si bonded to 3 Si, 0.0 Å deep: 103.74", "Si bonded to 4 Si, 1.5 Å deep: 104.27", "Si bonded to 3 Si, 0.7 Å deep: 104.46"], "structure": {"about": "In Å, with z along the outward normal. The atoms with lines are numbered, and the rest of the species and the slab's nearest atoms follow.", "cell_ang": [[10.872, 0.0, 0.0], [0.0, 10.872, 0.0], [0.0, 0.0, 22.0]], "atoms": ["O1 0.00 0.00 0.00", "Si2 -0.74 0.23 -1.80", "H -0.65 0.37 0.63", "H 0.79 0.58 0.05", "Si 1.17 1.10 -2.84", "Si -1.63 -1.75 -2.71", "Si -2.41 1.86 -1.27", "Si 2.09 2.70 -1.31", "Si -2.84 -0.42 -4.24", "Si -0.16 2.33 -4.31", "Si -1.51 3.50 -2.74", "Si -4.06 0.95 -2.73"]}, "run_times": ["the ground state of a slab in VASP, in PBEsol and then r²SCAN, with its answer to a field (75 atoms): 435 s on 16 vCPUs (AMD EPYC).", "the ground state of a slab in VASP, in PBEsol and then r²SCAN and then HSE06 (75 atoms): 296 s on 16 vCPUs (Intel Xeon).", "a core hole of a slab in VASP, in PBEsol and then r²SCAN, 2 runs (75 atoms): 198 to 265 s each on 16 vCPUs (AMD EPYC).", "a core hole of a slab in VASP, in PBEsol and then r²SCAN and then HSE06, 2 runs (75 atoms): 282 to 300 s each on 16 vCPUs (AMD EPYC)."]}